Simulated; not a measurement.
{"formula": "RuP4", "space_group": "P-1", "property": "the gap in a hybrid whose exact exchange follows the crystal's screening at every distance", "method": {"name": "a range-separated dielectric-dependent hybrid, starting from the crystal as relaxed in r²SCAN", "program": "dft", "run_in": "DD-RSH-CAM with spin–orbit coupling", "in_general": "DD-RSH-CAM (Chen et al., 2018, Phys. Rev. Materials 2, 073803) has full exact exchange at short range, and at long range a share 1/ε∞, by r²SCAN. Elements beyond Ni bring spin–orbit coupling, except beside some lanthanides. Zero-point motion is omitted. On 37 semiconductors without O or Cu, at measured cells, its mean error was 0.16 eV, and plain HSE06's 0.22. Many oxides' gaps are 0.5 to 1 eV too wide. The DFT code gives the permittivity, the screening and the levels. Our own scripts fit the range, and find the band edges, taking levels between the k-mesh's points from a like hybrid of shorter range.", "caveats": ["Where a band edge is made of d levels whose shell isn't full, DD-RSH-CAM's gap can be far too wide: by 1 to 3 eV in the monoxides from MnO to NiO (Liu et al., 2020, J. Phys.: Condens. Matter 32, 015502). In our tests it is 0.7 eV too wide in TiO₂, whose shell is empty, and in LiCoO₂, whose cobalt has no moment, it is 6.5 eV where HSE06 gives 4.2."]}, "notes": ["The DFT code calculated the crystal as relaxed in r²SCAN, with no atom moved, and made its orbitals self-consistent in the dielectric-dependent hybrid DD-RSH-CAM. Here its share of exact exchange falls from 100% at short range to 6.5% at long range, and the rest is PBE's. The share is half way down when two electrons are 0.34 Å apart.", "Where a band edge is made of d levels whose shell isn't full, DD-RSH-CAM's gap can be far too wide: by 1 to 3 eV in the monoxides from MnO to NiO (Liu et al., 2020, J. Phys.: Condens. Matter 32, 015502). In our tests it is 0.7 eV too wide in TiO₂, whose shell is empty, and in LiCoO₂, whose cobalt has no moment, it is 6.5 eV where HSE06 gives 4.2."], "values": {"band_gap_by_DD-RSH-CAM_in_eV": 1.77, "excess_of_the_least_direct_gap_over_the_band_gap_by_DD-RSH-CAM_in_eV": 0.22, "electronic_permittivity_by_r²SCAN": 15.36, "inverse_range_of_the_screening_in_Å⁻¹": 1.39}, "structure": {"cell": {"a": 4.732, "b": 7.17, "c": 7.548, "alpha": 111.1, "beta": 90.37, "gamma": 100.52}, "sites": [["Ru", "1a", 0, 0, 0], ["Ru", "2i", 0.0587, 0.6265, 0.3291], ["P", "2i", 0.1787, 0.1616, 0.7849], ["P", "2i", 0.2059, 0.7042, 0.8759], ["P", "2i", 0.273, 0.4272, 0.4508], ["P", "2i", 0.3409, 0.914, 0.5625], ["P", "2i", 0.3912, 0.1691, 0.2316], ["P", "2i", 0.4016, 0.6317, 0.0993]], "relaxed_in": "r²SCAN", "starting_structure": "a measured one from the Crystallography Open Database"}, "notes_on_the_results": {"notes": ["The share at long range is the inverse of the electronic permittivity, which by perturbation theory in r²SCAN is 15.4, the mean of the principal values 15.0, 15.2 and 15.9.", "The inverse range, μ = 1.39 Å⁻¹, is fitted to the screening, as calculated at 974 wavevectors in the random-phase approximation on r²SCAN's bands.", "Band gap in DD-RSH-CAM, with spin–orbit coupling: 1.77 eV, indirect, from a point near k = (−0.25, 0.33, 0.25) to a point near k = (−0.18, 0.06, 0.36). At their nearest, the two edges' k-points lie 0.25 Å⁻¹ apart. The least direct gap is 1.99 eV, at a point near k = (−0.22, 0.3, 0.22). Without the coupling the band gap is the same. The change that the coupling makes was found on a coarser k-mesh. Here k is in the reciprocal axes of the conventional cell."]}, "run_times": {"this_calculation": ["r²SCAN DFPT permittivity and Born charges with their ground state (15 atoms, 72 k-points, 240-point k-mesh for the density and further k-points of its own for the field's response): 1.9 min on 16 vCPUs (AMD EPYC).", "RPA@r²SCAN dielectric matrix at one q-point with its ground state (15 atoms, 2 k-points, 977 empty bands, 150 eV screening cutoff): 16 s on 16 vCPUs (Intel Xeon).", "DD-RSH-CAM single point, 2 runs (15 atoms): 53 s (24 k-points) and 3.5 min (72 k-points) on 16 vCPUs (Intel Xeon).", "DD-RSH-CAM's screened stand-in single point with band energies, 2 runs (15 atoms, bands at 12 k-points): 2.0 min (24 k-points) and 4.0 min (72 k-points) on 16 vCPUs.", "r²SCAN+SOC single point with band energies (15 atoms, 36 k-points, with a search for the band edges over many further k-points): 16 s on 16 vCPUs (Intel Xeon).", "DD-RSH-CAM+SOC single point (15 atoms, 24 k-points): 13 min on 16 vCPUs (Intel Xeon).", "DD-RSH-CAM's screened stand-in+SOC single point with band energies (15 atoms, 24 k-points, bands at 4 k-points): 27 min on 16 vCPUs (Intel Xeon).", "Together these used 14 vCPU-hours."]}}